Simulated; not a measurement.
{"formula": "Zn", "space_group": "P6_3/mmc", "property": "sound speeds, the Debye temperature, and rough estimates of the thermal conductivity", "method": {"name": "Christoffel's equation for sound, starting from the crystal as relaxed in rev-vdW-DF2", "program": "VASP 6.6.1", "run_in": "rev-vdW-DF2", "by_quantity": ["Debye temperature, longitudinal speed of sound, transverse speed of sound: rev-vdW-DF2, from the elastic constants"], "in_general": "The elastic constants, from strained cells in the ground state's own method, give the speeds and the Debye temperature. Cahill's model gives the conductivity of a glass, and Slack's formula a rough one for the crystal, with no scattering calculated and the anharmonicity guessed from Poisson's ratio. In our test on 51 measured crystals, with r²SCAN's elastic constants, Slack's was typically off by a factor of 2.6, either way. The ground state's own program gives the stresses. Our own scripts fit the elastic constants to them, and apply the published formulas."}, "structure": {"cell": {"a": 2.597, "c": 5.186}, "sites": [["Zn", "2c", "1/3", "2/3", 0.25]], "relaxed_in": "rev-vdW-DF2", "starting_structure": "a measured one from the Crystallography Open Database"}, "values": {"longitudinal_sound_speed_of_a_polycrystal_in_km/s": 3.99, "shear_sound_speed_of_a_polycrystal_in_km/s": 2.29, "Debye_mean_of_the_sound_speeds_in_km/s": 2.39, "highest_sound_speed_in_any_direction_in_km/s": 5.15, "lowest_sound_speed_in_any_direction_in_km/s": 1.87, "acoustic_impedance_of_a_polycrystal_in_MRayl": 28.6, "Debye_temperature_from_the_elastic_constants_in_K": 287, "least_lattice_thermal_conductivity_at_300_K_by_Cahill's_model_in_W/(m_K)": 0.73, "lattice_thermal_conductivity_at_300_K_by_Slack's_formula_in_W/(m_K)": null}, "notes_on_the_results": {"notes": ["Sound, from the elastic constants by VASP's rev-vdW-DF2: in a polycrystal 3.99 km/s lengthwise and 2.29 in shear, from a bulk modulus of 64.1 GPa, a shear modulus of 37.6 GPa and a density of 7.17 g/cm³. Its acoustic impedance is 28.6 MRayl.", "The three waves' speeds in km/s are 5.15, 3.09 and 1.88 along a; 2.68, 1.88 and 1.88 along c. Over all directions they range from 1.87 to 5.15.", "Debye temperature: 287 K, from a mean speed of 2.39 km/s, which is over the single crystal's directions and weights the slowest waves most.", "Cahill's model gives 0.73 W/(m K) at 300 K for the conductivity that its lattice would have as a glass, which is roughly the least that it could have.", "In rev-vdW-DF2 it is a metal, whose electrons carry and scatter heat, so Slack's estimate is left out."]}, "run_times": {"this_calculation": ["The learned potential PET-OMat, finite-difference Hessian to precondition DFT's relaxation, 4 runs (2 atoms): 1 to 9 s each on 4 vCPUs (AMD EPYC), summing to 20 s.", "VASP, rev-vdW-DF2 relaxation in a fixed cell for the elastic constants, 4 runs (2 atoms, 15,376 k-points): from 55 s (1 step) to 6.8 min (2 steps) on 16 vCPUs, summing to 14 min.", "Together these used 3.7 vCPU-hours."]}}